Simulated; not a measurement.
{"series": "Responses to fields and strains: Hf0.5Zr0.5O2 with 2 uncompensated anion vacancies, in a cell of 32 formula units, as a (001) film", "what_changes": "the strain", "about": "These values are gathered from the members' own records, and the series may have further members that aren't given here. A pair of members is compared in the methods that have both. The methods disagree on it if two put it in opposite orders, each by more than any stated margin, and it's otherwise too close to tell if one is within that margin. Signs are counted likewise. A percentage is null where the mean size is within the margin. Agreement between methods doesn't show that they're right.", "quantities": [{"quantity": "the polar phase's static permittivity normal to the film", "methods_and_checks": ["DFT, for one domain at 0 K, from structures that the learned potential PET-MAD proposed. Each functional has its own relaxations. Against measurements, the static permittivity of stress-free cells in r²SCAN+rVV10 had errors of −31 to +145% (8 values) in HfO2 and its alloys and −11 to +27% (6 values) in ZrO2 and its alloys."], "members": [{"member": "-2%", "r²SCAN+rVV10": 23.0, "r²SCAN": 23.5, "PBEsol": 23.7, "LDA": 22.5}, {"member": "0%", "r²SCAN+rVV10": 23.6, "r²SCAN": 24.3, "PBEsol": 24.4, "LDA": 22.9}, {"member": "2%", "r²SCAN+rVV10": 25.4, "r²SCAN": 26.5, "PBEsol": 26.2, "LDA": 24.2}], "agreement": {"margin": 0.2, "all methods": {"on_each_member's_sign": {"agree": 3, "disagree": 0}, "on_each_pair's_order": {"agree": 3, "disagree": 0}}, "r²SCAN against r²SCAN+rVV10": {"on_each_member's_sign": {"agree": 3, "disagree": 0}, "on_each_pair's_order": {"agree": 3, "disagree": 0}, "mean_difference": 0.767, "mean_absolute_difference_as_percent_of_the_mean_size": 3.2, "mean_absolute_difference_in_changes_between_members_as_percent_of_their_mean_size": 25.0}, "PBEsol against r²SCAN+rVV10": {"on_each_member's_sign": {"agree": 3, "disagree": 0}, "on_each_pair's_order": {"agree": 3, "disagree": 0}, "mean_difference": 0.767, "mean_absolute_difference_as_percent_of_the_mean_size": 3.2, "mean_absolute_difference_in_changes_between_members_as_percent_of_their_mean_size": 4.2}, "LDA against r²SCAN+rVV10": {"on_each_member's_sign": {"agree": 3, "disagree": 0}, "on_each_pair's_order": {"agree": 3, "disagree": 0}, "mean_difference": -0.8, "mean_absolute_difference_as_percent_of_the_mean_size": 3.3, "mean_absolute_difference_in_changes_between_members_as_percent_of_their_mean_size": 29.2}}}, {"quantity": "the polar phase's e33, in C/m²", "methods_and_checks": ["DFT, for one domain at 0 K, from structures that the learned potential PET-MAD proposed. Each functional has its own relaxations. Signs are for an axis along the polarisation, as counted from the fluorite structure. This quantity wasn't checked against measurements in HfO2 or ZrO2."], "members": [{"member": "-2%", "r²SCAN+rVV10": -1.28, "r²SCAN": -1.06, "PBEsol": -1.2, "LDA": -1.45}, {"member": "0%", "r²SCAN+rVV10": -1.84, "r²SCAN": -1.66, "PBEsol": -1.76, "LDA": -1.97}, {"member": "2%", "r²SCAN+rVV10": -2.45, "r²SCAN": -2.35, "PBEsol": -2.36, "LDA": -2.52}], "agreement": {"margin": 0.015, "all methods": {"on_each_member's_sign": {"agree": 3, "disagree": 0}, "on_each_pair's_order": {"agree": 3, "disagree": 0}}, "r²SCAN against r²SCAN+rVV10": {"on_each_member's_sign": {"agree": 3, "disagree": 0}, "on_each_pair's_order": {"agree": 3, "disagree": 0}, "mean_difference": 0.167, "mean_absolute_difference_as_percent_of_the_mean_size": 9.0, "mean_absolute_difference_in_changes_between_members_as_percent_of_their_mean_size": 10.3}, "PBEsol against r²SCAN+rVV10": {"on_each_member's_sign": {"agree": 3, "disagree": 0}, "on_each_pair's_order": {"agree": 3, "disagree": 0}, "mean_difference": 0.0833, "mean_absolute_difference_as_percent_of_the_mean_size": 4.5, "mean_absolute_difference_in_changes_between_members_as_percent_of_their_mean_size": 0.9}, "LDA against r²SCAN+rVV10": {"on_each_member's_sign": {"agree": 3, "disagree": 0}, "on_each_pair's_order": {"agree": 3, "disagree": 0}, "mean_difference": -0.123, "mean_absolute_difference_as_percent_of_the_mean_size": 6.6, "mean_absolute_difference_in_changes_between_members_as_percent_of_their_mean_size": 8.5}}}, {"quantity": "the polar phase's d33 with its plane clamped, in pm/V", "methods_and_checks": ["DFT, for one domain at 0 K, from structures that the learned potential PET-MAD proposed. Each functional has its own relaxations. Signs are for an axis along the polarisation, as counted from the fluorite structure. This quantity wasn't checked against measurements in HfO2 or ZrO2."], "members": [{"member": "-2%", "r²SCAN+rVV10": -3.29, "r²SCAN": -2.7, "PBEsol": -3.21, "LDA": -3.78}, {"member": "0%", "r²SCAN+rVV10": -5.23, "r²SCAN": -4.61, "PBEsol": -5.19, "LDA": -5.76}, {"member": "2%", "r²SCAN+rVV10": -7.77, "r²SCAN": -7.27, "PBEsol": -7.82, "LDA": -8.34}], "agreement": {"margin": 0.05, "all methods": {"on_each_member's_sign": {"agree": 3, "disagree": 0}, "on_each_pair's_order": {"agree": 3, "disagree": 0}}, "r²SCAN against r²SCAN+rVV10": {"on_each_member's_sign": {"agree": 3, "disagree": 0}, "on_each_pair's_order": {"agree": 3, "disagree": 0}, "mean_difference": 0.57, "mean_absolute_difference_as_percent_of_the_mean_size": 10.5, "mean_absolute_difference_in_changes_between_members_as_percent_of_their_mean_size": 2.7}, "PBEsol against r²SCAN+rVV10": {"on_each_member's_sign": {"agree": 3, "disagree": 0}, "on_each_pair's_order": {"agree": 3, "disagree": 0}, "mean_difference": 0.0233, "mean_absolute_difference_as_percent_of_the_mean_size": 1.0, "mean_absolute_difference_in_changes_between_members_as_percent_of_their_mean_size": 2.9}, "LDA against r²SCAN+rVV10": {"on_each_member's_sign": {"agree": 3, "disagree": 0}, "on_each_pair's_order": {"agree": 3, "disagree": 0}, "mean_difference": -0.53, "mean_absolute_difference_as_percent_of_the_mean_size": 9.8, "mean_absolute_difference_in_changes_between_members_as_percent_of_their_mean_size": 1.8}}}, {"quantity": "the monoclinic phase's static permittivity normal to the film, with its long axis (when stress-free) along the film's normal and its twofold axis in the film's plane", "methods_and_checks": ["DFT, for one domain at 0 K, from structures that the learned potential PET-MAD proposed. Each functional has its own relaxations. Against measurements, the static permittivity of stress-free cells in r²SCAN+rVV10 had errors of −31 to +145% (8 values) in HfO2 and its alloys and −11 to +27% (6 values) in ZrO2 and its alloys."], "members": [{"member": "-2%", "r²SCAN+rVV10": 15.4, "r²SCAN": 15.5, "PBEsol": 16.0, "LDA": 15.3}, {"member": "0%", "r²SCAN+rVV10": 15.7, "r²SCAN": 16.0, "PBEsol": 16.4, "LDA": 15.6}], "agreement": {"margin": 0.2, "all methods": {"on_each_member's_sign": {"agree": 2, "disagree": 0}, "on_each_pair's_order": {"agree": 1, "disagree": 0}}, "r²SCAN against r²SCAN+rVV10": {"on_each_member's_sign": {"agree": 2, "disagree": 0}, "on_each_pair's_order": {"agree": 1, "disagree": 0}, "mean_difference": 0.2, "mean_absolute_difference_as_percent_of_the_mean_size": 1.3, "mean_absolute_difference_in_changes_between_members_as_percent_of_their_mean_size": 66.7}, "PBEsol against r²SCAN+rVV10": {"on_each_member's_sign": {"agree": 2, "disagree": 0}, "on_each_pair's_order": {"agree": 1, "disagree": 0}, "mean_difference": 0.65, "mean_absolute_difference_as_percent_of_the_mean_size": 4.2, "mean_absolute_difference_in_changes_between_members_as_percent_of_their_mean_size": 33.3}, "LDA against r²SCAN+rVV10": {"on_each_member's_sign": {"agree": 2, "disagree": 0}, "on_each_pair's_order": {"agree": 1, "disagree": 0}, "mean_difference": -0.1, "mean_absolute_difference_as_percent_of_the_mean_size": 0.6, "mean_absolute_difference_in_changes_between_members_as_percent_of_their_mean_size": 0.0}}}]}